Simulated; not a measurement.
{"formula": "SrSb2", "space_group": "Pnma", "property": "relaxed structure and formation energy", "method": {"name": "r²SCAN+rVV10", "program": "dft"}, "notes": ["A learned potential took the relaxation's first steps, and DFT finished it. No distortion of lower symmetry was looked for, except any that an order of spins or orbitals brings, so the crystal may be unstable against one.", "The values with spin–orbit coupling rest on a further run, with no atom moved. All the others leave it out.", "The hull is built from a list of measured and predicted phases of these elements, in the same method. Most of those were relaxed by a learned potential and then loosely by DFT, which in a few left the potential's cell as it was.", "The states at the Fermi level are averaged over about 0.1 eV.", "A label such as Sb1 counts that element's sites, in the structure's order.", "The formation energy is relative to fcc Sr (ferromagnetic in r²SCAN+rVV10, unlike the real metal; the moments lower that metal by about 8 meV per Sr atom) and rhombohedral Sb."], "values": {"formation_energy_eV_per_atom": -0.815, "energy_above_hull_meV_per_atom": 0, "cohesive_energy_eV_per_atom": 3.33, "band_gap_eV": 0.0, "states_at_fermi_level_per_eV_per_atom": 0.13, "unenhanced_sommerfeld_coefficient_mJ_per_K2_per_mol_of_atoms": 0.31, "density_g_per_cm3": 5.73, "volume_Å3_per_atom": 31.97, "magnetic_order": "none", "formation_energy_with_spin_orbit_eV_per_atom": -0.816, "band_gap_with_spin_orbit_eV": 0.0, "states_at_fermi_level_with_spin_orbit_per_eV_per_atom": 0.13, "dimensions_of_bonding": 3, "is_polar": false, "nearest_neighbours_Å": {"Sb–Sb": 2.9, "Sr–Sb": 3.42}, "neighbours": {"Sr": "9 Sb at 3.42 to 3.51 Å", "Sb1": "2 Sb at 2.90 Å (94° apart) and 4 Sr (1 at 3.47, 1 at 3.50 and 2 at 3.51 Å) [2 more Sb at 3.51 Å]", "Sb2": "2 Sb at 2.90 Å (94° apart) and 5 Sr (2 at 3.42, 2 at 3.44 and 1 at 3.48 Å)"}, "lowest_mixture_of_other_formulas": [{"formula": "Sr2Sb3", "space_group": "P2_1/c", "share_of_atoms": 0.556, "formation_energy_eV_per_atom": -0.97, "structure_is_from": "the Materials Project"}, {"formula": "SrSb3", "space_group": "C2/m", "share_of_atoms": 0.444, "formation_energy_eV_per_atom": -0.61, "structure_is_by_analogy": true}], "energy_above_that_mixture_meV_per_atom": -4}, "structure": {"cell": {"a": 7.688, "b": 4.262, "c": 11.706}, "sites": [["Sr", "4c", 0.1815, 0.25, 0.1196], ["Sb", "4c", 0.1291, 0.25, 0.4167], ["Sb", "4c", 0.1584, 0.25, 0.8224]], "relaxed_in": "r²SCAN+rVV10", "before_relaxation": {"source": "a calculated one from the Alexandria database", "space_group": "Pnma", "cell": {"a": 7.723, "b": 4.329, "c": 11.738}, "sites": [["Sr", "4c", 0.1773, 0.25, 0.1175], ["Sb", "4c", 0.1258, 0.25, 0.4152], ["Sb", "4c", 0.1604, 0.25, 0.8193]]}}, "notes_on_the_results": {"notes": ["Another structure of this formula, one from the Materials Project in space group P2_1/m, lies 3 meV per atom below the crystal, which counts as a tie, and has nearly the same volume.", "No moments survive from a start with parallel spins.", "It has no gap, as the valence and conduction bands overlap, by at least 0.25 eV.", "With spin–orbit coupling it has no gap, as the valence and conduction bands overlap by at least 0.20 eV. Without it there is none, as they overlap by at least 0.25 eV. The two overlaps come from different k-points, so a change in them needn't all be the coupling's."], "on_the_method": {"known_error": "On compounds with a large volume per atom in our tests, it missed measured formation enthalpies by 0.06 eV per atom and volumes by 1.7% on average. Its competing phases and elements may have used any of our builds. Put on one zero, their energies agreed within 0.13 meV per atom in nine of ten, but about one magnetic run in fifty ended in another state."}}, "run_times": {"relaxation_and_ground_state": ["The learned potential PET-MAD, first guess at the structure, which DFT may not use (12 atoms): 16 s on 4 vCPUs (AMD EPYC).", "r²SCAN+rVV10 single point, 2 runs (12 atoms): 26 s (30 k-points, spin-polarised) and 28 s (96 k-points, light settings) on 4 vCPUs (Intel Xeon).", "r²SCAN+rVV10 single point, 2 runs (12 atoms): 6 s (240 k-points) and 6 s (96 k-points, spin-polarised, light settings) on 16 vCPUs (AMD EPYC).", "r²SCAN+rVV10 relaxation (12 atoms, 120 k-points, 7 steps): 11 s on 16 vCPUs (AMD EPYC).", "r²SCAN+rVV10 single point with band energies, 4 runs (12 atoms, 120 k-points): from 11 s (bands at 126 k-points) to 50 s (bands at 373 k-points) on 16 vCPUs, summing to 88 s.", "r²SCAN+rVV10 single point with density of states (12 atoms, 48 k-points, 384-point k-mesh for the density of states): 24 s on 16 vCPUs (Intel Xeon).", "r²SCAN+rVV10+SOC single point with density of states (12 atoms, 48 k-points, 384-point k-mesh for the density of states): 73 s on 16 vCPUs (Intel Xeon).", "r²SCAN+rVV10+SOC single point with band energies (12 atoms, 48 k-points, bands at 15 k-points): 15 s on 16 vCPUs (AMD EPYC).", "Together these used 64 vCPU-minutes."]}}